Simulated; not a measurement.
{"formula": "LuIr", "space_group": "Pm-3m", "property": "relaxed structure and ground state", "method": {"name": "PBEsol", "program": "VASP 6.6.1", "in_general": "The crystal is relaxed with density functional theory in VASP, a plane-wave PAW code, using PBEsol, a GGA functional, with spin. DFT starts from a learned potential's guess (PET-MAD or PET-OMat) where that lies near the starting structure, and from the starting structure too where the guess goes far. A few collinear magnetic orders are tried wherever a moment survives, and the relaxation keeps the starting symmetry unless such an order lowers it. All this is at 0 K, for perfectly ordered crystals, without zero-point energy, spin–orbit coupling, a Hubbard U or long-range dispersion forces. VASP gives the energies, forces and stresses, and our own optimiser moves the atoms and the cell, with the stress corrected for the finite cutoff."}, "values": {"volume_Å3_per_atom": 18.22, "density_g_per_cm3": 16.73, "formation_energy_eV_per_atom": -0.861, "band_gap_eV": 0.0, "magnetic_order": "none"}, "structure": {"cell": {"a": 3.315}, "sites": [["Lu", "1a", 0, 0, 0], ["Ir", "1b", 0.5, 0.5, 0.5]], "relaxed_in": "PBEsol", "starting_structure": "a measured one from the Crystallography Open Database", "before_relaxation": {"space_group": "Pm-3m", "cell": {"a": 3.332}, "sites": [["Lu", "1a", 0, 0, 0], ["Ir", "1b", 0.5, 0.5, 0.5]]}}, "measured": ["Measured at an unlisted temperature: a = 3.332 Å (Dwight et al., Acta Crystallographica 18, 835, 1965; COD 2310895). The relaxed volume is 1.5% smaller."], "notes_on_the_results": {"notes": ["Relaxed LuIr: space group Pm-3m, 2 atoms in the primitive cell, 18.22 Å³ per atom, 16.73 g/cm³", "Neighbours: Lu has 8 Ir at 2.87 Å and 6 Lu at 3.32 Å. Ir has 8 Lu at 2.87 Å and 6 Ir at 3.32 Å.", "Formation energy: −0.861 eV per atom, from hcp Lu (space group P6_3/mmc) and fcc Ir (space group Fm-3m).", "Magnetism: no moments. No lower state came from starting with parallel spins.", "Band gap (PBEsol): none, so it is a metal. The density of states at the Fermi level, averaged over about 0.1 eV, is 0.34 per eV per atom."]}, "run_times": {"this_calculation": ["VASP, PBEsol single point, 3 runs (2 atoms, light settings): from 9 s (1,024 k-points) to 14 s (128 k-points, spin-polarised) on 16 vCPUs, summing to 35 s.", "The learned potential PET-OMat, finite-difference Hessian to precondition DFT's relaxation, 2 runs (2 atoms): 9 to 10 s each on 4 vCPUs (AMD EPYC).", "VASP, PBEsol relaxation, 2 runs (2 atoms, 3 steps): 20 s (1,372 k-points) and 31 s (3,456 k-points) on 16 vCPUs (Intel Xeon).", "VASP, PBEsol single point with band energies (2 atoms, 1,372 k-points, bands at 118 k-points): 14 s on 16 vCPUs (AMD EPYC).", "Together these used 28 vCPU-minutes."]}}